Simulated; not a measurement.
{"formula": "YNiZn3", "space_group": "P2_1/m", "property": "relaxed structure and formation energy", "method": {"name": "r²SCAN", "program": "dft", "known_error": "On alloys and other crystals with few anions or none in our tests, it missed measured formation enthalpies by 0.05 eV per atom and volumes by 1.5% on average. Its competing phases and elements may have used any of our builds. Put on one zero, their energies agreed within 0.13 meV per atom in nine of ten, but about one magnetic run in fifty ended in another state."}, "notes": ["A learned potential took the relaxation's first steps, and DFT finished it. No distortion of lower symmetry was looked for, except any that an order of spins or orbitals brings, so the crystal may be unstable against one.", "The hull is built from a list of measured and predicted phases of these elements, in the same method. Most of those were relaxed by a learned potential and then loosely by DFT, which in a few left the potential's cell as it was.", "In our tests the cohesive energies of 22 transition metals missed by 0.4 eV per atom on average, and a compound carries its elements' errors in proportion.", "The states at the Fermi level are averaged over about 0.1 eV.", "A label such as Zn1 counts that element's sites, in the structure's order.", "The formation energy is relative to hcp Y (ferromagnetic in r²SCAN, unlike the real metal; the moments lower that metal by about 40 meV per Y atom), ferromagnetic fcc Ni and hcp Zn.", "Our list of phases has no other structure of this formula, so none was compared."], "values": {"formation_energy_eV_per_atom": -0.32, "energy_above_hull_meV_per_atom": 87, "cohesive_energy_eV_per_atom": 2.96, "band_gap_eV": 0.0, "states_at_fermi_level_per_eV_per_atom": 0.62, "unenhanced_sommerfeld_coefficient_mJ_per_K2_per_mol_of_atoms": 1.46, "density_g_per_cm3": 6.83, "volume_Å3_per_atom": 16.71, "magnetic_order": "none", "dimensions_of_bonding": 3, "is_polar": false, "nearest_neighbours_Å": {"Ni–Zn": 2.37, "Y–Ni": 2.85}, "neighbours": {"Y": "2 Ni at 2.85 Å and 11 Zn at 3.03 to 3.52 Å", "Ni": "7 Zn at 2.37 to 2.54 Å and 2 Y at 2.85 Å", "Zn1": "1 Ni at 2.37 Å, 7 Zn (1 at 2.60, 2 at 2.79 and 4 at 2.88 Å) and 4 Y (2 at 3.08, 1 at 3.33 and 1 at 3.52 Å)", "Zn2": "3 Ni (1 at 2.43 and 2 at 2.53 Å), 6 Zn at 2.49 to 3.04 Å and 3 Y (2 at 3.03 and 1 at 3.10 Å) [distorted cuboctahedron]", "Zn3": "3 Ni (1 at 2.41 and 2 at 2.54 Å), 5 Zn (1 at 2.49, 2 at 2.88 and 2 at 3.00 Å) and 4 Y (2 at 3.03, 1 at 3.10 and 1 at 3.30 Å) [distorted cuboctahedron]"}, "shortest_distances_of_other_pairs_Å": {"Y–Y": 3.77, "Ni–Ni": 3.93}, "lowest_mixture_of_other_formulas": [{"formula": "YNi2Zn3", "space_group": "P6/mmm", "share_of_atoms": 0.494, "formation_energy_eV_per_atom": -0.407, "structure_is_by_analogy": true}, {"formula": "YZn2", "space_group": "Imma", "share_of_atoms": 0.282, "formation_energy_eV_per_atom": -0.453, "structure_is_by_analogy": true}, {"formula": "Y2Ni3Zn14", "space_group": "R-3m", "share_of_atoms": 0.224, "formation_energy_eV_per_atom": -0.35, "structure_is_from": "our own calculations"}], "energy_above_that_mixture_meV_per_atom": 87}, "structure": {"cell": {"a": 6.284, "b": 4.079, "c": 6.689, "beta": 103.03}, "sites": [["Y", "2e", 0.2043, 0.25, 0.1885], ["Ni", "2e", 0.4698, 0.25, 0.7428], ["Zn", "2e", 0.0836, 0.25, 0.6489], ["Zn", "2e", 0.6698, 0.25, 0.4707], ["Zn", "2e", 0.6665, 0.25, 0.0971]], "relaxed_in": "r²SCAN", "before_relaxation": {"source": "a calculated one from the Alexandria database", "space_group": "P2_1/m", "cell": {"a": 6.425, "b": 4.034, "c": 6.877, "beta": 103.96}, "sites": [["Y", "2e", 0.204, 0.25, 0.1826], ["Ni", "2e", 0.4733, 0.25, 0.7443], ["Zn", "2e", 0.0828, 0.25, 0.6522], ["Zn", "2e", 0.6672, 0.25, 0.4748], ["Zn", "2e", 0.6707, 0.25, 0.1]]}}, "notes_on_the_results": {"notes": ["No lower state came from starting with parallel or opposed spins."]}, "run_times": {"relaxation_and_ground_state": ["The learned potential PET-OMat, first guess at the structure, which DFT may not use (10 atoms): 9 s on 4 vCPUs (Intel Xeon).", "r²SCAN single point, 4 runs (10 atoms): from 18 s (210 k-points, light settings) to 42 s (54 k-points, spin-polarised) on 4 vCPUs (Intel Xeon), summing to 1.7 min.", "r²SCAN single point, 9 runs: from 7 s (10 atoms, 210 k-points, spin-polarised, light settings) to 63 s (20 atoms, 105 k-points, spin-polarised, light settings) on 16 vCPUs (Intel Xeon), summing to 4.7 min.", "r²SCAN relaxation (10 atoms, 240 k-points, 6 steps): 17 s on 16 vCPUs (Intel Xeon).", "r²SCAN single point with band energies (10 atoms, 280 k-points, bands at 357 k-points): 33 s on 16 vCPUs (Intel Xeon).", "Together these used 96 vCPU-minutes."]}}